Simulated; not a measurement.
{"formula": "NbW2Cr", "space_group": "F-43m", "property": "Bader charges", "method": {"name": "r²SCAN, with Bader's analysis of the density", "program": "our DFT code", "known_error": "In our tests on over 100 crystals, our DFT code's and VASP's mean charges of an element differed by 0.01 e in the median, and by about 0.3 e at most, in perchlorates, where our DFT code's match a calculation with all the electrons."}, "notes": ["Sites are numbered by element in the order of the structure's list, and are given only where an element's atoms differ by 0.05 e or more.", "A Bader charge is not an oxidation state: in a salt it's usually smaller, and in an alloy it also counts how the atoms share the space.", "Our own script averages the atoms' charges, and gives any maximum of the density on a bond between two like atoms of a non-metal or metalloid to those atoms.", "Electrons between the atoms, as in an electride, count as an atom's unless the density has a maximum there.", "The values leave out spin–orbit coupling.", "The remaining notes are on the crystal's structure and ground state.", "r²SCAN puts the magnetic metals Cr, Fe and Co too low in energy beside many of their compounds, so one that has been made can seem unstable, most of all where that element is among its competing phases."], "structure": {"cell": {"a": 6.258}, "sites": [["Nb", "4a", 0, 0, 0], ["W", "4b", 0.5, 0.5, 0.5], ["W", "4c", 0.25, 0.25, 0.25], ["Cr", "4d", 0.75, 0.75, 0.75]], "relaxed_in": "r²SCAN", "starting_structure": "a calculated one from the Open Quantum Materials Database"}, "values": {"mean_charges_e": {"Nb": 0.75, "W": -0.48, "Cr": 0.21}, "charges_of_unlike_sites_e": {"W1": -0.37, "W2": -0.59}, "mean_basin_volumes_Å3": {"Nb": 13.8, "W": 17.8, "Cr": 11.9}}, "ground_state": {"method": "r²SCAN", "program": "our DFT code", "energy_above_hull_meV_per_atom": 129, "magnetic_order": "none"}, "run_times": {"this_property": ["Our DFT code, r²SCAN single point with Bader charges (4 atoms, 15×15×15 k-mesh): 19 s on 4 vCPUs (AMD EPYC)."]}}